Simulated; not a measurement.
{"formula": "La(SO4)Cl", "space_group": "P2_1/c", "property": "effective masses", "method": {"name": "r²SCAN without spin–orbit coupling or phonons, as the bare bands' conductivity masses, averaged over each edge's carriers at 300 K", "program": "The DFT code and BoltzTraP2 26.3.1"}, "notes": ["A carrier's mass is the harmonic mean over directions.", "The distance to the next band is the least at one k-point, among the states within 0.1 eV of the edge.", "Values are capped at 50 mₑ. A heavier mass is only rough, and the interpolation's noise can make it far too light.", "Coordinates of k are in the reciprocal axes of the conventional cell.", "The remaining notes are on the crystal's structure and ground state.", "The gap in r²SCAN is typically 20 to 30% too narrow, by our tests."], "caution": "Some of these results are doubtful; see the notes after them.", "values": {"electron_mass_mₑ": "over 50", "electron_masses_by_direction_mₑ": {"along b": "over 50", "at 9° from c": "over 50", "at 9° from the normal to the bc plane": "over 50"}, "electron_density_of_states_mass_mₑ": 47, "effective_density_of_conduction_states_at_300_K_per_cm3": 8.2e+21, "conduction_bottom_at": "zone-boundary point k = (0.5, 0.5, 0)", "distance_to_the_next_conduction_band_eV": 0.0, "hole_mass_mₑ": 2.7, "hole_masses_by_direction_mₑ": {"along a": 1.1, "normal to the ab plane": 9.3, "along b": 11}, "hole_density_of_states_mass_mₑ": 4.1, "effective_density_of_valence_states_at_300_K_per_cm3": 2.1e+20, "valence_top_at": "Γ", "distance_to_the_next_valence_band_eV": 0.0}, "structure": {"cell": {"a": 6.779, "b": 8.196, "c": 8.654, "beta": 114.05}, "sites": [["La", "4e", 0.1185, 0.1939, 0.2284], ["S", "4e", 0.2763, 0.5823, 0.0647], ["Cl", "4e", 0.231, 0.0348, 0.9709], ["O", "4e", 0.1312, 0.6826, 0.1156], ["O", "4e", 0.1763, 0.5854, 0.8739], ["O", "4e", 0.2841, 0.089, 0.6175], ["O", "4e", 0.4921, 0.6529, 0.1274]], "relaxed_in": "r²SCAN", "starting_structure": "a calculated one from the Materials Project"}, "ground_state": {"method": "r²SCAN", "program": "dft", "energy_above_hull_meV_per_atom": 0, "magnetic_order": "none"}, "notes_on_the_results": {"notes": ["Electrons, whose edge lies at the zone-boundary point k = (0.5, 0.5, 0): 64 mₑ along b, 180 at 9° from c and 310 at 9° from the normal to the bc plane, with a harmonic mean of 120. Their density-of-states mass, with all bands and valleys, is 47.5 mₑ. Two bands meet at the edge.", "HSE06 puts the conduction bottom at Γ, so the electrons' masses may differ from these."], "on_the_method": {"known_error": "We have no test on bands as narrow as its electrons', whose masses depend strongly on the functional, and whose real carriers often hop as small polarons, while in our tests the holes' masses of nine semiconductors were 13% off HSE06's."}}, "run_times": {"this_property": ["r²SCAN single point with band energies, 5 runs (28 atoms, 24 k-points): from 13 s (bands at 42 k-points) to 48 s (bands at 320 k-points) on 16 vCPUs (AMD EPYC), summing to 3.0 min.", "BoltzTraP2, band interpolation and Boltzmann transport (28 atoms, 35 bands, 514 irreducible k-points): 10 s on 4 vCPUs (AMD EPYC).", "Together these used 49 vCPU-minutes."]}}